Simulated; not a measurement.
{"formula": "VIrPd2", "space_group": "Amm2", "property": "relaxed structure and formation energy", "method": {"name": "r²SCAN", "program": "dft", "known_error": "On magnetic metals in our tests, it missed measured formation enthalpies by 0.08 eV per atom and volumes by 2% on average. Its competing phases and elements may have used any of our builds. Put on one zero, their energies agreed within 0.13 meV per atom in nine of ten, but about one magnetic run in fifty ended in another state."}, "notes": ["A learned potential took the relaxation's first steps, and DFT finished it. No distortion of lower symmetry was looked for, except any that an order of spins or orbitals brings, so the crystal may be unstable against one.", "The values with spin–orbit coupling rest on a further run, with no atom moved and the spins started along c. All the others leave it out.", "The hull is built from a list of measured and predicted phases of these elements, in the same method. Most of those were relaxed by a learned potential and then loosely by DFT, which in a few left the potential's cell as it was.", "In our tests the cohesive energies of 22 transition metals missed by 0.4 eV per atom on average, and a compound carries its elements' errors in proportion.", "The states at the Fermi level are averaged over about 0.1 eV.", "A label such as V1 counts that element's sites, in the structure's order.", "The formation energy is relative to bcc V, fcc Ir and fcc Pd (ferromagnetic in r²SCAN, unlike the real metal; the moments lower that metal by about 10 meV per Pd atom).", "Our list of phases has no other structure of this formula, so none was compared.", "r²SCAN can give a metal moments that are too large, or that the real one lacks, and can choose the wrong order."], "caution": "Some of these results are doubtful; see the notes after them.", "values": {"formation_energy_eV_per_atom": -0.279, "energy_above_hull_meV_per_atom": 91, "cohesive_energy_eV_per_atom": 5.28, "band_gap_eV": 0.0, "states_at_fermi_level_per_eV_per_atom": 0.73, "unenhanced_sommerfeld_coefficient_mJ_per_K2_per_mol_of_atoms": 1.72, "density_g_per_cm3": 13.4, "volume_Å3_per_atom": 14.13, "magnetic_order": "antiferromagnetic", "kind_of_order_is_decided_in_this_method": false, "net_moment_μB_per_formula_unit": 0.0, "formation_energy_with_spin_orbit_eV_per_atom": -0.28, "band_gap_with_spin_orbit_eV": 0.0, "states_at_fermi_level_with_spin_orbit_per_eV_per_atom": 0.74, "dimensions_of_bonding": 3, "is_polar": true, "nearest_neighbours_Å": {"V–Ir": 2.67, "V–Pd": 2.67, "Ir–Pd": 2.69, "Pd–Pd": 2.69}, "neighbours": {"V1": "8 Pd (4 at 2.67, 2 at 2.73 and 2 at 2.75 Å) and 4 Ir (2 at 2.70 and 2 at 2.74 Å) [anticuboctahedron]", "V2": "4 Ir at 2.67 Å and 8 Pd (2 at 2.69, 2 at 2.72 and 4 at 2.75 Å) [anticuboctahedron]", "Ir": "4 V (2 at 2.67, 1 at 2.70 and 1 at 2.74 Å), 6 Pd at 2.69 to 2.75 Å and 2 Ir at 2.72 and 2.77 Å [anticuboctahedron]", "Pd1": "4 Ir (2 at 2.69 and 2 at 2.75 Å), 4 Pd at 2.70 Å and 4 V (2 at 2.72 and 2 at 2.75 Å) [anticuboctahedron]", "Pd2": "4 Pd (2 at 2.69 and 2 at 2.75 Å), 4 Ir at 2.70 Å and 4 V (2 at 2.73 and 2 at 2.75 Å) [anticuboctahedron]", "Pd3": "4 V (2 at 2.67, 1 at 2.69 and 1 at 2.75 Å), 6 Pd at 2.69 to 2.78 Å and 2 Ir at 2.73 Å [anticuboctahedron]"}, "shortest_distances_of_other_pairs_Å": {"V–V": 3.74}, "lowest_mixture_of_other_formulas": [{"formula": "VPd3", "space_group": "I4/mmm", "share_of_atoms": 0.667, "formation_energy_eV_per_atom": -0.278, "structure_is_from": "the Materials Project"}, {"formula": "VIr3", "space_group": "P6_3/mmc", "share_of_atoms": 0.333, "formation_energy_eV_per_atom": -0.554, "structure_is_from": "the Materials Project"}], "energy_above_that_mixture_meV_per_atom": 91}, "structure": {"cell": {"a": 4.379, "b": 5.495, "c": 9.393}, "sites": [["V", "2a", 0, 0, 0], ["V", "2b", 0.5, 0, 0.3224], ["Ir", "4d", 0, 0.2477, 0.2482], ["Pd", "2a", 0, 0, 0.495], ["Pd", "2b", 0.5, 0, 0.827], ["Pd", "4e", 0.5, 0.2467, 0.0749]], "relaxed_in": "r²SCAN", "before_relaxation": {"source": "a calculated one from the Open Quantum Materials Database", "space_group": "Amm2", "cell": {"a": 4.391, "b": 5.509, "c": 9.442}, "sites": [["V", "2a", 0, 0, 0], ["V", "2b", 0.5, 0, 0.3237], ["Ir", "4d", 0, 0.2474, 0.2499], ["Pd", "2a", 0, 0, 0.4959], ["Pd", "2b", 0.5, 0, 0.8289], ["Pd", "4e", 0.5, 0.2456, 0.0767]]}}, "notes_on_the_results": {"notes": ["The VIr₃ in the mixture lies 19 meV per atom below a measured form, which is in space group Pm-3m (COD 1538096).", "The magnetic order is undecided, since the lowest states are too close to rank with confidence."]}, "run_times": {"relaxation_and_ground_state": ["The learned potential PET-OMat, first guess at the structure, which DFT may not use (8 atoms): 6 s on 4 vCPUs (AMD EPYC).", "r²SCAN single point, 7 runs (8 atoms): from 15 s (288 k-points, light settings) to 41 s (336 k-points, spin-polarised, light settings) on 4 vCPUs (Intel Xeon), summing to 3.6 min.", "r²SCAN single point, 7 runs (spin-polarised): from 21 s (16 atoms, 144 k-points, light settings) to 65 s (32 atoms, 96 k-points, light settings) on 16 vCPUs (Intel Xeon), summing to 4.8 min.", "r²SCAN relaxation (8 atoms, 320 k-points, spin-polarised, 5 steps): 47 s on 16 vCPUs (Intel Xeon).", "r²SCAN single point (16 atoms, 168 k-points, spin-polarised, light settings): 83 s on 16 vCPUs (Intel Xeon).", "r²SCAN single point with band energies (16 atoms, 384 k-points, bands at 188 k-points, spin-polarised): 2.8 min on 16 vCPUs (Intel Xeon).", "r²SCAN single point with density of states (16 atoms, 108 k-points, 864-point k-mesh for the density of states, spin-polarised): 77 s on 16 vCPUs (Intel Xeon).", "r²SCAN+SOC single point with density of states (16 atoms, 108 k-points, 864-point k-mesh for the density of states): 94 s on 16 vCPUs (Intel Xeon).", "Together these used 3.6 vCPU-hours."]}}